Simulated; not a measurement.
{"material": "OsO₂ on Si(001)", "family": "metallic compounds on silicon and germanium", "design": {"semiconductor": "Si", "face": "(001)", "contact": "OsO2"}, "name": "OsO₂ on Si(001)", "semiconductor": "Si", "semiconductor_face": "(001)", "contact": "OsO2", "contact_structure": "relaxed from COD 9007542", "contact_space_group": "P4_2/mnm", "spin": "none, so any magnetic order is left out", "terminating_element": null, "segregated_element": null, "method": "Periodic cells of alternating semiconductor and contact, each with two interfaces and its own orientation of the contact, which takes the strain. The learned potential PET-MAD chose each cell's endings and arrangement. Our DFT code then relaxed all but the semiconductor's middle in r²SCAN (PAW, 480 eV). A barrier joins r²SCAN's Fermi level to the bulk's HSE06 band edges through the electrostatic potential in that middle, with spin–orbit coupling in the valence edge. It and the interface energy are means of the cell's two interfaces. The interface energy is against the bulk semiconductor and the strained contact, whose strain energy is the learned potential's, at the chemical potentials given, which are in the middle of any range that is left free, and against the pure element for any added atoms. That with no reservoir has each cell at the potentials that favour it least, of those that the two crystals allow. A relaxation has settled once its forces are under 0.12 eV/Å and the next step promises under 0.03 eV, or once they are under 0.35 eV/Å and two steps have gained under 0.03 eV.", "check_against_measurements": {"summary": "This method failed its comparison with measurements on such contacts. Against published barriers of 12 compound contacts on Si and Ge, half of them sputtered nitrides and most with one reading, it was 0.30 eV off (root mean square). The difference between two contacts was 0.36 eV off, which is worse than the 0.26 eV of predicting none, and had the right sign in only 7 of 18 pairs that differ by 0.2 eV or more. Three of the nitrides, including the worst miss, had an amorphous layer at the interface, which the calculation lacks, but it fails without them too. SiGe and interface energies are unchecked. So these values are this method's, and aren't known to be a real contact's.", "properties": {}}, "notes": ["every interface is clean and at 0 K; the search lets the outer 3 to 4 Å of each crystal mix, which for a reactive metal can take up most or all of the contact, as that may be only 11 Å thick", "the search is short and can miss the lowest arrangement, and the barriers have no image lowering or band bending", "the k-mesh is shifted to leave out the zone's centre, so states at a band's very edge aren't sampled; a negative barrier means that the Fermi level lies in the band, and its size is rough", "VASP supplied the band edges' small steps from the k-mesh to the true extrema, and the spin–orbit shift"], "caution": "Some of these results are doubtful; see the notes after them.", "electron_barrier_eV": 0.49, "hole_barrier_eV": 0.62, "hse06_band_gap_eV": 1.12, "interface_energy_J_per_m2": -3.41, "interface_energy_with_no_reservoir_J_per_m2": -2.24, "values_are": "means over the cells", "cells_without_a_result": 0, "barrier_standard_error_eV": 0.08, "barrier_standard_error_is": "from these cells' scatter", "chemical_potentials_against_the_elements_eV": {"Si": 0.0, "Os": -1.57, "O": -0.79}, "cells": [{"contact_face": "(100)", "contact_strains_percent": [6.9, -2.9], "area_angstrom2": 74.0, "formula": "O74Os30Si93", "electron_barrier_eV": 0.6, "hole_barrier_eV": 0.52, "interface_energy_J_per_m2": -3.66, "rough_electron_barriers_at_the_semiconductors_upper_and_lower_faces_from_the_field_in_its_middle_eV": [0.86, 0.34], "k_mesh": [6, 2, 1], "largest_force_eV_per_angstrom": 0.302, "relaxation_settled": true, "thickest_mixed_layer_angstrom": 3.9, "contact_atoms": 104, "contact_atoms_over_3.6_angstrom_from_the_semiconductors": 62, "structure_from_the_learned_potential": {"lattice_angstrom": [[3.846, 3.846, 0.0], [-11.539, 7.693, 0.0], [-5.606, 2.922, 40.182]], "species": ["O", "O", "O", "O", "O", "O", "O", "O", "O", "O", "Os", "Os", "Os", "Os", "Os", "O", "O", "Si", "O", "O", "O", "O", "O", "Si", "Si", "Si", "O", "O", "O", "Si", "O", "Si", "Si", "Si", "Si", "Si", "O", "Si", "Si", "Si", "Si", "Si", "Si", "Si", "Si", "Si", "Si", "Si", "Si", "Si", "Si", "Si", "Si", "Si", "Si", "Si", "Si", "Si", "Si", "Si", "Si", "Si", "Si", "Si", "Si", "Si", "Si", "Si", "Si", "Si", "Si", "Si", "Si", "Si", "Si", "Si", "Si", "Si", "Si", "Si", "Si", "Si", "Si", "Si", "Si", "Si", "Si", "Si", "Si", "Si", "Si", "Si", "Si", "Si", "Si", "Si", "Si", "Si", "Si", "Si", "Si", "Si", "Si", "Si", "Si", "Si", "Si", "Si", "Si", "Si", "Si", "Si", "O", "Si", "O", "Si", "Si", "Si", "Si", "Si", "Si", "O", "O", "Si", "O", "O", "O", "O", "O", "O", "O", "O", "Os", "Os", "Os", "Os", "Os", "O", "O", "O", "O", "O", "O", "O", "O", "O", "O", "Os", "Os", "Os", "Os", "Os", "O", "O", "O", "O", "O", "O", "O", "O", "O", "O", "Os", "Os", "Os", "Os", "Os", "O", "O", "O", "O", "O", "O", "O", "O", "O", "O", "Os", "Os", "Os", "Os", "Os", "O", "O", "O", "O", "O", "O", "O", "O", "O", "O", "Os", "Os", "Os", "Os", "Os"], "cartesian_positions_angstrom": [[0.166, 5.454, -15.964], [-9.033, 7.351, -15.753], [-5.948, 6.665, -15.797], [-2.837, 6.082, -15.775], [-0.77, 0.665, -15.695], [-4.829, 4.157, -15.337], [-4.093, 8.682, -15.252], [-6.856, 9.126, -15.208], [-1.823, 3.323, -15.429], [1.69, 1.836, -14.916], [-0.195, 4.055, -14.747], [-6.197, 5.34, -14.444], [-5.416, 9.894, -14.373], [-2.951, 4.643, -14.451], [2.097, 3.516, -14.429], [-7.492, 6.698, -13.406], [-4.416, 5.621, -13.357], [-1.017, 5.438, -13.173], [-10.299, 7.171, -13.095], [-4.003, 3.082, -12.95], [2.519, 3.879, -12.644], [-2.528, 7.95, -12.522], [-5.404, 7.891, -12.262], [-4.695, 4.417, -12.236], [-6.992, 7.378, -12.001], [-11.323, 7.724, -12.002], [-0.919, 4.869, -11.664], [-7.796, 8.696, -11.535], [0.469, 1.565, -11.522], [-3.919, 7.745, -11.489], [-2.327, 1.671, -10.424], [0.109, 4.705, -10.428], [-7.566, 9.888, -10.374], [-3.915, 5.657, -10.32], [-7.52, 5.833, -10.248], [0.407, 2.402, -10.086], [-0.619, 5.596, -9.268], [-5.66, 9.709, -8.975], [-1.565, 1.908, -8.944], [-5.713, 5.76, -8.815], [-9.306, 9.705, -8.793], [-2.146, 5.664, -8.682], [-5.744, 7.761, -7.552], [-9.548, 7.721, -7.526], [2.011, 3.906, -7.471], [-2.012, 7.687, -7.452], [-2.04, 3.717, -7.441], [3.913, 3.866, -6.118], [-3.897, 7.714, -6.102], [-7.655, 7.697, -6.144], [-0.009, 3.85, -6.161], [-3.927, 3.805, -6.094], [0.0, 1.923, -4.76], [-7.693, 5.77, -4.76], [-7.693, 9.616, -4.76], [0.0, 5.77, -4.76], [-3.846, 5.77, -4.76], [-5.77, 9.616, -3.4], [-1.923, 5.77, -3.4], [-5.77, 5.77, -3.4], [1.923, 1.923, -3.4], [-1.923, 1.923, -3.4], [-9.616, 7.693, -2.04], [-1.923, 7.693, -2.04], [-5.77, 7.693, -2.04], [1.923, 3.846, -2.04], [-1.923, 3.846, -2.04], [-3.846, 7.693, -0.68], [0.0, 3.846, -0.68], [-3.846, 3.846, -0.68], [-7.693, 7.693, -0.68], [3.846, 3.846, -0.68], [-7.693, 5.77, 0.68], [0.0, 5.77, 0.68], [-3.846, 5.77, 0.68], [-7.693, 9.616, 0.68], [0.0, 1.923, 0.68], [-1.923, 5.77, 2.04], [1.923, 1.923, 2.04], [-1.923, 1.923, 2.04], [-5.77, 5.77, 2.04], [-5.77, 9.616, 2.04], [-1.923, 7.693, 3.4], [1.923, 3.846, 3.4], [-1.923, 3.846, 3.4], [-5.77, 7.693, 3.4], [-9.616, 7.693, 3.4], [0.0, 3.846, 4.76], [-7.693, 7.693, 4.76], [3.846, 3.846, 4.76], [-3.846, 3.846, 4.76], [-3.846, 7.693, 4.76], [0.021, 5.755, 6.117], [-7.731, 9.618, 6.104], [-0.036, 1.92, 6.142], [-3.807, 5.774, 6.133], [-7.697, 5.777, 6.124], [-5.818, 9.682, 7.441], [-5.746, 5.787, 7.467], [1.895, 1.909, 7.482], [-1.859, 5.698, 7.504], [-1.957, 1.84, 7.547], [-5.852, 7.774, 8.765], [-5.635, 3.82, 8.784], [-9.795, 7.72, 8.874], [-1.86, 3.758, 8.909], [1.943, 3.743, 8.949], [-3.804, 7.818, 9.909], [-7.838, 7.778, 10.144], [-3.752, 3.98, 10.271], [-0.103, 0.403, 10.346], [0.028, 3.594, 10.378], [0.04, 5.063, 11.177], [-7.543, 5.794, 11.273], [-8.1, 8.971, 11.248], [-3.794, 6.014, 11.294], [-3.422, 2.487, 12.062], [-7.588, 10.325, 12.062], [-0.177, 2.399, 12.409], [-5.711, 6.32, 12.628], [-5.514, 9.465, 12.64], [-1.913, 2.308, 12.83], [-6.081, 7.902, 13.011], [-2.469, 6.155, 13.128], [0.895, 1.354, 13.064], [-0.8, 6.546, 13.234], [-3.507, 7.259, 13.672], [-8.217, 10.4, 13.614], [0.15, 3.602, 13.606], [-2.689, 4.722, 13.901], [-5.738, 5.447, 14.022], [-8.766, 6.125, 14.101], [1.548, 2.446, 14.666], [-1.489, 3.332, 14.816], [-4.44, 4.124, 14.932], [-6.785, 9.393, 14.866], [-3.61, 8.689, 15.019], [-8.603, 8.921, 15.549], [-0.147, 2.025, 15.575], [-3.164, 2.806, 15.709], [-5.379, 8.216, 15.77], [-2.261, 7.46, 15.867], [1.841, 3.875, 16.022], [-10.477, 7.027, 16.077], [-1.209, 4.671, 16.17], [-4.25, 5.522, 16.23], [-7.333, 6.313, 16.224], [0.516, 5.15, 16.969], [-0.292, 0.563, 16.909], [-2.538, 5.947, 17.078], [-5.619, 6.758, 17.074], [-8.736, 7.537, 16.96], [-10.116, 8.768, 17.796], [-7.015, 8.01, 17.866], [-1.614, 1.791, 17.826], [-0.808, 6.371, 17.917], [-3.892, 7.189, 17.94], [0.296, 3.714, 18.284], [-8.16, 10.674, 18.26], [-2.781, 4.469, 18.345], [-5.836, 5.27, 18.358], [-8.907, 6.079, 18.31], [1.661, 2.512, 19.129], [-6.786, 9.463, 19.152], [-1.421, 3.236, 19.171], [-4.495, 4.003, 19.216], [-3.71, 8.665, 19.21], [-0.047, 2.03, 20.006], [-8.513, 9.007, 19.991], [-3.133, 2.76, 20.062], [-2.366, 7.38, 20.08], [-5.442, 8.207, 20.047], [1.87, 3.951, 20.465], [-10.433, 7.082, 20.449], [-1.22, 4.664, 20.511], [-4.294, 5.459, 20.514], [-7.345, 6.296, 20.481], [0.5, 5.152, 21.361], [-0.256, 0.602, 21.321], [-2.58, 5.899, 21.386], [-5.626, 6.737, 21.36], [-8.701, 7.569, 21.293], [-10.064, 8.769, 22.184], [-6.995, 8.046, 22.179], [-1.611, 1.802, 22.215], [-0.866, 6.374, 22.238], [-3.897, 7.201, 22.192], [0.315, 3.684, 22.672], [-8.178, 10.729, 22.65], [-2.767, 4.424, 22.758], [-5.737, 5.261, 22.726], [-8.914, 6.133, 22.556], [1.671, 2.481, 23.554], [-6.794, 9.549, 23.467], [-1.375, 3.174, 23.62], [-4.455, 3.873, 23.632], [-3.706, 8.701, 23.4]]}, "structure_relaxed_in_r2scan": {"lattice_angstrom": [[3.846, 3.846, 0.0], [-11.539, 7.693, 0.0], [-5.658, 2.918, 40.119]], "species": ["O", "O", "O", "O", "O", "O", "O", "O", "O", "O", "Os", "Os", "Os", "Os", "Os", "O", "O", "Si", "O", "O", "O", "O", "O", "Si", "Si", "Si", "O", "O", "O", "Si", "O", "Si", "Si", "Si", "Si", "Si", "O", "Si", "Si", "Si", "Si", "Si", "Si", "Si", "Si", "Si", "Si", "Si", "Si", "Si", "Si", "Si", "Si", "Si", "Si", "Si", "Si", "Si", "Si", "Si", "Si", "Si", "Si", "Si", "Si", "Si", "Si", "Si", "Si", "Si", "Si", "Si", "Si", "Si", "Si", "Si", "Si", "Si", "Si", "Si", "Si", "Si", "Si", "Si", "Si", "Si", "Si", "Si", "Si", "Si", "Si", "Si", "Si", "Si", "Si", "Si", "Si", "Si", "Si", "Si", "Si", "Si", "Si", "Si", "Si", "Si", "Si", "Si", "Si", "Si", "Si", "Si", "O", "Si", "O", "Si", "Si", "Si", "Si", "Si", "Si", "O", "O", "Si", "O", "O", "O", "O", "O", "O", "O", "O", "Os", "Os", "Os", "Os", "Os", "O", "O", "O", "O", "O", "O", "O", "O", "O", "O", "Os", "Os", "Os", "Os", "Os", "O", "O", "O", "O", "O", "O", "O", "O", "O", "O", "Os", "Os", "Os", "Os", "Os", "O", "O", "O", "O", "O", "O", "O", "O", "O", "O", "Os", "Os", "Os", "Os", "Os", "O", "O", "O", "O", "O", "O", "O", "O", "O", "O", "Os", "Os", "Os", "Os", "Os"], "cartesian_positions_angstrom": [[0.223, 5.488, -15.92], [-8.999, 7.378, -15.791], [-5.911, 6.7, -15.787], [-2.816, 6.148, -15.754], [-0.66, 0.776, -15.662], [-4.81, 4.174, -15.328], [-4.055, 8.716, -15.264], [-6.796, 9.143, -15.28], [-1.751, 3.351, -15.412], [1.95, 1.964, -15.09], [-0.127, 4.092, -14.708], [-6.168, 5.364, -14.458], [-5.413, 9.928, -14.377], [-2.884, 4.69, -14.447], [2.143, 3.644, -14.426], [-7.495, 6.706, -13.413], [-4.402, 5.636, -13.358], [-1.0, 5.438, -13.144], [-10.328, 7.231, -13.13], [-4.026, 3.086, -12.882], [2.462, 3.835, -12.583], [-2.518, 7.995, -12.499], [-5.406, 7.886, -12.234], [-4.68, 4.451, -12.229], [-6.998, 7.374, -11.997], [-11.359, 7.707, -12.004], [-0.93, 4.839, -11.63], [-7.806, 8.698, -11.538], [0.44, 1.549, -11.515], [-3.908, 7.752, -11.481], [-2.324, 1.673, -10.417], [0.123, 4.684, -10.416], [-7.567, 9.87, -10.36], [-3.892, 5.679, -10.307], [-7.524, 5.837, -10.224], [0.4, 2.374, -10.083], [-0.592, 5.564, -9.242], [-5.674, 9.7, -8.969], [-1.572, 1.916, -8.932], [-5.707, 5.766, -8.809], [-9.31, 9.686, -8.787], [-2.13, 5.656, -8.682], [-5.747, 7.759, -7.545], [-9.566, 7.718, -7.518], [1.995, 3.906, -7.473], [-2.013, 7.684, -7.46], [-2.05, 3.712, -7.434], [3.897, 3.867, -6.114], [-3.898, 7.712, -6.103], [-7.665, 7.694, -6.144], [-0.017, 3.847, -6.161], [-3.936, 3.804, -6.09], [0.0, 1.923, -4.76], [-7.693, 5.77, -4.76], [-7.693, 9.616, -4.76], [0.0, 5.77, -4.76], [-3.846, 5.77, -4.76], [-5.77, 9.616, -3.4], [-1.923, 5.77, -3.4], [-5.77, 5.77, -3.4], [1.923, 1.923, -3.4], [-1.923, 1.923, -3.4], [-9.616, 7.693, -2.04], [-1.923, 7.693, -2.04], [-5.77, 7.693, -2.04], [1.923, 3.846, -2.04], [-1.923, 3.846, -2.04], [-3.846, 7.693, -0.68], [0.0, 3.846, -0.68], [-3.846, 3.846, -0.68], [-7.693, 7.693, -0.68], [3.846, 3.846, -0.68], [-7.693, 5.77, 0.68], [0.0, 5.77, 0.68], [-3.846, 5.77, 0.68], [-7.693, 9.616, 0.68], [0.0, 1.923, 0.68], [-1.923, 5.77, 2.04], [1.923, 1.923, 2.04], [-1.923, 1.923, 2.04], [-5.77, 5.77, 2.04], [-5.77, 9.616, 2.04], [-1.923, 7.693, 3.4], [1.923, 3.846, 3.4], [-1.923, 3.846, 3.4], [-5.77, 7.693, 3.4], [-9.616, 7.693, 3.4], [0.0, 3.846, 4.76], [-7.693, 7.693, 4.76], [3.846, 3.846, 4.76], [-3.846, 3.846, 4.76], [-3.846, 7.693, 4.76], [0.032, 5.755, 6.114], [-7.733, 9.618, 6.105], [-0.031, 1.918, 6.148], [-3.811, 5.775, 6.135], [-7.696, 5.773, 6.123], [-5.814, 9.674, 7.438], [-5.75, 5.788, 7.472], [1.895, 1.909, 7.496], [-1.853, 5.691, 7.491], [-1.951, 1.832, 7.554], [-5.862, 7.779, 8.776], [-5.641, 3.811, 8.774], [-9.785, 7.709, 8.865], [-1.841, 3.757, 8.904], [1.934, 3.742, 8.964], [-3.805, 7.798, 9.898], [-7.843, 7.761, 10.138], [-3.749, 3.981, 10.234], [-0.089, 0.388, 10.351], [0.029, 3.651, 10.381], [-0.009, 5.092, 11.212], [-7.515, 5.775, 11.254], [-8.16, 8.919, 11.27], [-3.799, 5.994, 11.281], [-3.414, 2.526, 12.056], [-7.594, 10.271, 12.039], [-0.157, 2.412, 12.366], [-5.708, 6.294, 12.628], [-5.497, 9.44, 12.589], [-1.89, 2.333, 12.806], [-6.064, 7.886, 12.971], [-2.478, 6.157, 13.123], [0.903, 1.373, 13.062], [-0.806, 6.579, 13.236], [-3.511, 7.273, 13.675], [-8.209, 10.376, 13.605], [0.184, 3.603, 13.612], [-2.685, 4.736, 13.94], [-5.756, 5.459, 14.056], [-8.816, 6.102, 14.076], [1.557, 2.449, 14.668], [-1.451, 3.365, 14.816], [-4.44, 4.161, 14.928], [-6.802, 9.41, 14.876], [-3.637, 8.709, 15.014], [-8.614, 8.943, 15.557], [-0.129, 2.051, 15.573], [-3.146, 2.846, 15.671], [-5.4, 8.234, 15.777], [-2.265, 7.504, 15.841], [1.86, 3.913, 15.974], [-10.474, 7.045, 16.07], [-1.187, 4.72, 16.126], [-4.253, 5.561, 16.208], [-7.347, 6.342, 16.192], [0.534, 5.188, 16.923], [-0.283, 0.581, 16.882], [-2.529, 5.99, 17.031], [-5.628, 6.772, 17.056], [-8.735, 7.553, 16.942], [-10.116, 8.782, 17.789], [-7.02, 8.021, 17.862], [-1.603, 1.818, 17.795], [-0.794, 6.401, 17.881], [-3.892, 7.208, 17.923], [0.305, 3.744, 18.225], [-8.15, 10.689, 18.219], [-2.771, 4.496, 18.281], [-5.83, 5.28, 18.32], [-8.904, 6.089, 18.277], [1.667, 2.54, 19.094], [-6.782, 9.484, 19.131], [-1.404, 3.268, 19.121], [-4.479, 4.03, 19.175], [-3.703, 8.69, 19.186], [-0.04, 2.056, 19.965], [-8.513, 9.034, 19.968], [-3.116, 2.791, 20.017], [-2.35, 7.414, 20.051], [-5.439, 8.232, 20.022], [1.875, 3.98, 20.403], [-10.431, 7.106, 20.402], [-1.206, 4.702, 20.436], [-4.287, 5.492, 20.455], [-7.351, 6.329, 20.432], [0.506, 5.183, 21.298], [-0.25, 0.625, 21.263], [-2.568, 5.932, 21.322], [-5.627, 6.761, 21.316], [-8.699, 7.594, 21.256], [-10.06, 8.793, 22.148], [-6.99, 8.059, 22.157], [-1.593, 1.812, 22.162], [-0.849, 6.397, 22.171], [-3.892, 7.22, 22.149], [0.301, 3.713, 22.589], [-8.187, 10.746, 22.59], [-2.758, 4.419, 22.626], [-5.741, 5.298, 22.665], [-8.916, 6.142, 22.505], [1.656, 2.513, 23.498], [-6.804, 9.577, 23.426], [-1.407, 3.193, 23.53], [-4.459, 3.94, 23.551], [-3.718, 8.726, 23.346]]}}, {"contact_face": "(100)", "contact_strains_percent": [5.1, -1.3], "area_angstrom2": 88.8, "formula": "O76Os30Si114", "electron_barrier_eV": 0.25, "hole_barrier_eV": 0.87, "interface_energy_J_per_m2": -3.39, "k_mesh": [4, 2, 1], "largest_force_eV_per_angstrom": 0.087, "relaxation_settled": true, "thickest_mixed_layer_angstrom": 2.4, "contact_atoms": 106, "contact_atoms_over_3.6_angstrom_from_the_semiconductors": 53, "structure_from_the_learned_potential": {"lattice_angstrom": [[7.693, 0.0, 0.0], [0.0, 11.539, 0.0], [1.411, -5.103, 38.25]], "species": ["O", "O", "O", "O", "O", "O", "O", "O", "O", "O", "O", "O", "Os", "Os", "Os", "Os", "Os", "Os", "O", "O", "O", "O", "O", "O", "O", "O", "O", "O", "Si", "O", "Si", "Si", "Si", "Si", "O", "Si", "O", "Si", "Si", "Si", "Si", "Si", "O", "Si", "Si", "Si", "Si", "Si", "Si", "Si", "Si", "Si", "Si", "Si", "Si", "Si", "Si", "Si", "Si", "Si", "Si", "Si", "Si", "Si", "Si", "Si", "Si", "Si", "Si", "Si", "Si", "Si", "Si", "Si", "Si", "Si", "Si", "Si", "Si", "Si", "Si", "Si", "Si", "Si", "Si", "Si", "Si", "Si", "Si", "Si", "Si", "Si", "Si", "Si", "Si", "Si", "Si", "Si", "Si", "Si", "Si", "Si", "Si", "Si", "Si", "Si", "Si", "Si", "Si", "Si", "Si", "Si", "Si", "Si", "Si", "Si", "Si", "Si", "Si", "Si", "Si", "Si", "Si", "Si", "Si", "Si", "Si", "Si", "Si", "Si", "Si", "Si", "Si", "Si", "O", "O", "Si", "Si", "Si", "Si", "Si", "Si", "Si", "Si", "Si", "O", "Si", "Si", "Si", "O", "O", "O", "O", "O", "O", "O", "O", "O", "O", "O", "Os", "Os", "Os", "Os", "Os", "Os", "O", "O", "O", "O", "O", "O", "O", "O", "O", "O", "O", "O", "Os", "Os", "Os", "Os", "Os", "Os", "O", "O", "O", "O", "O", "O", "O", "O", "O", "O", "O", "O", "Os", "Os", "Os", "Os", "Os", "Os", "O", "O", "O", "O", "O", "O", "O", "O", "O", "O", "O", "O", "Os", "Os", "Os", "Os", "Os", "Os"], "cartesian_positions_angstrom": [[0.9, 4.158, -16.817], [3.451, 2.179, -16.81], [6.036, 6.08, -16.766], [3.418, 7.926, -16.725], [0.866, 9.866, -16.727], [5.943, 0.273, -16.726], [0.894, 1.299, -16.405], [6.042, 8.988, -16.29], [3.466, 5.079, -16.337], [6.0, 3.157, -16.345], [3.383, 10.846, -16.233], [0.857, 6.99, -16.199], [0.141, 2.931, -15.575], [5.268, 4.854, -15.559], [2.615, 1.081, -15.474], [2.67, 6.675, -15.428], [5.18, 10.573, -15.415], [0.117, 8.709, -15.389], [4.585, 6.564, -14.554], [7.131, 10.575, -14.502], [1.983, 2.91, -14.517], [1.927, 8.259, -14.444], [6.88, 4.37, -14.403], [4.058, 0.322, -14.198], [4.703, 9.26, -13.975], [7.014, 1.755, -13.953], [2.04, 5.539, -13.85], [1.628, 0.424, -13.67], [5.173, 7.762, -13.582], [6.853, 7.564, -13.567], [7.647, 0.225, -13.525], [2.066, 4.02, -13.283], [6.616, 3.26, -13.2], [3.048, 11.234, -13.013], [5.035, 3.322, -12.908], [2.127, 8.281, -12.798], [2.21, 9.907, -12.546], [0.076, 7.467, -12.124], [3.836, 3.682, -11.796], [4.002, 7.638, -11.583], [0.367, 3.73, -11.562], [6.892, 0.105, -11.342], [7.135, 8.621, -11.173], [4.449, 11.521, -11.206], [0.014, 5.732, -10.462], [3.898, 5.651, -10.38], [3.854, 1.958, -10.146], [7.68, 1.932, -10.135], [3.967, 9.522, -10.098], [7.51, 9.795, -10.083], [1.935, 5.754, -9.013], [5.809, 5.761, -8.978], [1.911, 9.613, -8.92], [1.92, 1.862, -8.817], [5.763, 2.045, -8.767], [5.74, 9.617, -8.603], [1.922, 7.662, -7.569], [1.91, 3.861, -7.542], [1.928, 11.49, -7.472], [5.793, 7.613, -7.46], [5.789, 3.943, -7.457], [5.752, 0.081, -7.412], [3.829, 0.006, -6.091], [3.834, 3.868, -6.142], [3.834, 7.672, -6.147], [0.006, 0.005, -6.105], [0.02, 3.862, -6.123], [0.031, 7.667, -6.133], [3.846, 1.923, -4.76], [3.846, 5.77, -4.76], [3.846, 9.616, -4.76], [0.0, 1.923, -4.76], [0.0, 5.77, -4.76], [0.0, 9.616, -4.76], [5.77, 9.616, -3.4], [5.77, 1.923, -3.4], [5.77, 5.77, -3.4], [1.923, 9.616, -3.4], [1.923, 1.923, -3.4], [1.923, 5.77, -3.4], [5.77, 11.539, -2.04], [5.77, 3.846, -2.04], [5.77, 7.693, -2.04], [1.923, 11.539, -2.04], [1.923, 3.846, -2.04], [1.923, 7.693, -2.04], [0.0, 7.693, -0.68], [0.0, 0.0, -0.68], [0.0, 3.846, -0.68], [3.846, 7.693, -0.68], [3.846, 0.0, -0.68], [3.846, 3.846, -0.68], [0.0, 9.616, 0.68], [0.0, 1.923, 0.68], [0.0, 5.77, 0.68], [3.846, 9.616, 0.68], [3.846, 1.923, 0.68], [3.846, 5.77, 0.68], [1.923, 5.77, 2.04], [1.923, 9.616, 2.04], [1.923, 1.923, 2.04], [5.77, 5.77, 2.04], [5.77, 9.616, 2.04], [5.77, 1.923, 2.04], [1.923, 7.693, 3.4], [1.923, 11.539, 3.4], [1.923, 3.846, 3.4], [5.77, 7.693, 3.4], [5.77, 11.539, 3.4], [5.77, 3.846, 3.4], [3.846, 3.846, 4.76], [3.846, 7.693, 4.76], [3.846, 0.0, 4.76], [0.0, 3.846, 4.76], [0.0, 7.693, 4.76], [0.0, 0.0, 4.76], [3.852, 5.743, 6.204], [3.841, 9.61, 6.058], [3.843, 1.934, 6.058], [7.701, 5.792, 6.168], [7.664, 9.602, 6.163], [7.686, 1.928, 6.102], [1.949, 2.018, 7.405], [5.73, 1.868, 7.416], [1.975, 9.617, 7.439], [5.669, 9.521, 7.49], [5.809, 5.714, 7.594], [1.902, 5.792, 7.601], [1.958, 0.069, 8.655], [5.492, 11.486, 8.772], [5.801, 3.69, 8.866], [2.301, 7.79, 8.876], [1.828, 3.822, 8.948], [5.728, 7.657, 9.008], [7.017, 7.856, 9.971], [6.628, 11.24, 9.936], [3.836, 4.012, 10.124], [7.643, 2.894, 10.173], [3.691, 0.271, 10.189], [0.364, 0.469, 10.238], [0.827, 8.116, 10.549], [4.015, 7.688, 10.591], [3.697, 2.249, 11.54], [0.853, 10.247, 11.68], [3.771, 5.648, 11.789], [4.289, 8.874, 11.815], [3.878, 10.454, 12.048], [1.207, 6.7, 12.338], [6.816, 2.547, 12.344], [2.175, 5.304, 12.37], [5.124, 2.539, 12.45], [2.289, 10.436, 12.599], [7.371, 6.438, 12.68], [7.271, 1.061, 12.738], [2.566, 2.199, 12.759], [7.524, 9.877, 12.947], [4.731, 5.654, 13.121], [4.74, 11.257, 13.166], [7.322, 3.756, 13.297], [2.12, 7.636, 13.353], [1.568, 3.625, 14.033], [6.624, 11.291, 14.129], [4.113, 1.581, 14.116], [3.997, 7.369, 14.148], [6.576, 5.446, 14.149], [1.469, 9.348, 14.225], [3.362, 3.314, 14.86], [5.826, 7.131, 14.923], [0.7, 11.072, 14.958], [0.686, 5.198, 14.96], [3.268, 9.044, 15.006], [5.837, 1.32, 15.055], [0.795, 2.397, 15.346], [5.859, 10.026, 15.398], [3.265, 6.172, 15.424], [3.281, 0.435, 15.426], [5.847, 4.262, 15.456], [0.677, 8.132, 15.483], [1.478, 6.443, 16.282], [1.526, 0.734, 16.262], [6.595, 8.36, 16.279], [4.057, 4.506, 16.263], [6.663, 2.619, 16.274], [4.067, 10.303, 16.28], [7.383, 6.693, 17.139], [7.452, 0.979, 17.143], [4.825, 8.629, 17.141], [2.271, 4.776, 17.125], [4.871, 2.865, 17.132], [2.279, 10.589, 17.136], [2.265, 7.668, 17.597], [2.311, 1.933, 17.6], [7.404, 9.604, 17.588], [4.823, 5.725, 17.608], [7.424, 3.836, 17.604], [4.869, 11.536, 17.59], [1.494, 9.341, 18.442], [1.508, 3.576, 18.464], [6.65, 11.278, 18.444], [4.039, 7.393, 18.458], [6.608, 5.474, 18.463], [4.09, 1.658, 18.456], [0.693, 5.214, 19.328], [0.733, 11.018, 19.307], [5.822, 7.128, 19.306], [3.291, 3.308, 19.324], [5.866, 1.395, 19.324], [3.269, 9.068, 19.295], [0.706, 8.091, 19.751], [0.733, 2.379, 19.796], [5.858, 10.03, 19.735], [3.26, 6.166, 19.786], [5.834, 4.271, 19.807], [3.302, 0.449, 19.767], [1.475, 6.434, 20.644], [1.525, 0.71, 20.642], [6.622, 8.356, 20.603], [4.048, 4.514, 20.673], [6.634, 2.629, 20.662], [4.084, 10.301, 20.594]]}, "structure_relaxed_in_r2scan": {"lattice_angstrom": [[7.693, 0.0, 0.0], [0.0, 11.539, 0.0], [1.376, -5.19, 38.247]], "species": ["O", "O", "O", "O", "O", "O", "O", "O", "O", "O", "O", "O", "Os", "Os", "Os", "Os", "Os", "Os", "O", "O", "O", "O", "O", "O", "O", "O", "O", "O", "Si", "O", "Si", "Si", "Si", "Si", "O", "Si", "O", "Si", "Si", "Si", "Si", "Si", "O", "Si", "Si", "Si", "Si", "Si", "Si", "Si", "Si", "Si", "Si", "Si", "Si", "Si", "Si", "Si", "Si", "Si", "Si", "Si", "Si", "Si", "Si", "Si", "Si", "Si", "Si", "Si", "Si", "Si", "Si", "Si", "Si", "Si", "Si", "Si", "Si", "Si", "Si", "Si", "Si", "Si", "Si", "Si", "Si", "Si", "Si", "Si", "Si", "Si", "Si", "Si", "Si", "Si", "Si", "Si", "Si", "Si", "Si", "Si", "Si", "Si", "Si", "Si", "Si", "Si", "Si", "Si", "Si", "Si", "Si", "Si", "Si", "Si", "Si", "Si", "Si", "Si", "Si", "Si", "Si", "Si", "Si", "Si", "Si", "Si", "Si", "Si", "Si", "Si", "Si", "Si", "O", "O", "Si", "Si", "Si", "Si", "Si", "Si", "Si", "Si", "Si", "O", "Si", "Si", "Si", "O", "O", "O", "O", "O", "O", "O", "O", "O", "O", "O", "Os", "Os", "Os", "Os", "Os", "Os", "O", "O", "O", "O", "O", "O", "O", "O", "O", "O", "O", "O", "Os", "Os", "Os", "Os", "Os", "Os", "O", "O", "O", "O", "O", "O", "O", "O", "O", "O", "O", "O", "Os", "Os", "Os", "Os", "Os", "Os", "O", "O", "O", "O", "O", "O", "O", "O", "O", "O", "O", "O", "Os", "Os", "Os", "Os", "Os", "Os"], "cartesian_positions_angstrom": [[0.903, 4.199, -16.807], [3.473, 2.216, -16.819], [6.025, 6.151, -16.81], [3.433, 7.983, -16.741], [0.892, 9.916, -16.733], [5.973, 0.329, -16.731], [0.928, 1.371, -16.396], [6.067, 9.043, -16.308], [3.523, 5.127, -16.358], [6.009, 3.166, -16.381], [3.41, 10.881, -16.273], [0.877, 7.015, -16.234], [0.121, 2.976, -15.582], [5.319, 4.881, -15.614], [2.658, 1.088, -15.508], [2.69, 6.712, -15.469], [5.195, 10.616, -15.448], [0.135, 8.736, -15.427], [4.596, 6.601, -14.633], [7.132, 10.59, -14.553], [1.965, 2.883, -14.562], [1.927, 8.285, -14.467], [6.756, 4.32, -14.306], [4.074, 0.322, -14.182], [4.695, 9.277, -14.016], [7.054, 1.752, -13.962], [2.055, 5.516, -13.927], [1.647, 0.393, -13.7], [5.152, 7.776, -13.618], [6.832, 7.564, -13.569], [7.665, 0.213, -13.548], [2.149, 4.005, -13.354], [6.633, 3.194, -13.12], [3.069, 11.219, -13.016], [5.108, 3.079, -12.662], [2.109, 8.284, -12.824], [2.203, 9.904, -12.543], [0.053, 7.47, -12.128], [3.824, 3.62, -11.771], [3.995, 7.61, -11.606], [0.461, 3.726, -11.566], [6.891, 0.096, -11.352], [7.098, 8.621, -11.176], [4.454, 11.523, -11.197], [0.01, 5.713, -10.479], [3.89, 5.621, -10.39], [3.801, 1.932, -10.105], [7.685, 1.936, -10.148], [3.973, 9.502, -10.12], [7.505, 9.785, -10.088], [1.925, 5.753, -9.026], [5.808, 5.757, -8.99], [1.912, 9.604, -8.934], [1.887, 1.838, -8.777], [5.754, 2.059, -8.784], [5.735, 9.607, -8.607], [1.924, 7.656, -7.577], [1.897, 3.863, -7.55], [1.917, 11.464, -7.458], [5.795, 7.604, -7.461], [5.785, 3.946, -7.457], [5.742, 0.085, -7.435], [3.829, 0.005, -6.092], [3.823, 3.87, -6.146], [3.833, 7.67, -6.15], [-0.009, -0.0, -6.108], [0.017, 3.864, -6.12], [0.034, 7.665, -6.134], [3.846, 1.923, -4.76], [3.846, 5.77, -4.76], [3.846, 9.616, -4.76], [0.0, 1.923, -4.76], [0.0, 5.77, -4.76], [0.0, 9.616, -4.76], [5.77, 9.616, -3.4], [5.77, 1.923, -3.4], [5.77, 5.77, -3.4], [1.923, 9.616, -3.4], [1.923, 1.923, -3.4], [1.923, 5.77, -3.4], [5.77, 11.539, -2.04], [5.77, 3.846, -2.04], [5.77, 7.693, -2.04], [1.923, 11.539, -2.04], [1.923, 3.846, -2.04], [1.923, 7.693, -2.04], [0.0, 7.693, -0.68], [0.0, 0.0, -0.68], [0.0, 3.846, -0.68], [3.846, 7.693, -0.68], [3.846, 0.0, -0.68], [3.846, 3.846, -0.68], [0.0, 9.616, 0.68], [0.0, 1.923, 0.68], [0.0, 5.77, 0.68], [3.846, 9.616, 0.68], [3.846, 1.923, 0.68], [3.846, 5.77, 0.68], [1.923, 5.77, 2.04], [1.923, 9.616, 2.04], [1.923, 1.923, 2.04], [5.77, 5.77, 2.04], [5.77, 9.616, 2.04], [5.77, 1.923, 2.04], [1.923, 7.693, 3.4], [1.923, 11.539, 3.4], [1.923, 3.846, 3.4], [5.77, 7.693, 3.4], [5.77, 11.539, 3.4], [5.77, 3.846, 3.4], [3.846, 3.846, 4.76], [3.846, 7.693, 4.76], [3.846, 0.0, 4.76], [0.0, 3.846, 4.76], [0.0, 7.693, 4.76], [0.0, 0.0, 4.76], [3.861, 5.743, 6.209], [3.853, 9.613, 6.058], [3.844, 1.935, 6.063], [7.713, 5.799, 6.162], [7.671, 9.606, 6.16], [7.692, 1.931, 6.108], [1.954, 2.026, 7.419], [5.735, 1.881, 7.421], [1.988, 9.618, 7.435], [5.686, 9.553, 7.497], [5.829, 5.743, 7.594], [1.913, 5.808, 7.61], [1.915, 0.068, 8.65], [5.472, 11.512, 8.781], [5.841, 3.708, 8.853], [2.287, 7.811, 8.889], [1.852, 3.845, 8.964], [5.729, 7.691, 8.996], [6.982, 7.898, 10.006], [6.56, 11.327, 9.999], [3.887, 4.041, 10.108], [7.669, 2.907, 10.196], [3.66, 0.288, 10.182], [0.343, 0.467, 10.251], [0.801, 8.139, 10.548], [4.038, 7.709, 10.587], [3.698, 2.27, 11.508], [0.836, 10.249, 11.7], [3.807, 5.677, 11.794], [4.295, 8.91, 11.772], [3.857, 10.477, 12.053], [1.23, 6.72, 12.332], [6.805, 2.517, 12.363], [2.215, 5.349, 12.298], [5.113, 2.499, 12.45], [2.273, 10.412, 12.614], [7.415, 6.406, 12.72], [7.278, 1.046, 12.797], [2.578, 2.224, 12.72], [7.515, 9.856, 12.956], [4.766, 5.659, 13.125], [4.723, 11.248, 13.195], [7.329, 3.708, 13.338], [2.136, 7.637, 13.366], [1.544, 3.54, 14.098], [6.605, 11.244, 14.162], [4.074, 1.552, 14.145], [3.995, 7.34, 14.164], [6.586, 5.4, 14.166], [1.447, 9.314, 14.253], [3.338, 3.263, 14.904], [5.815, 7.079, 14.929], [0.681, 11.018, 14.998], [0.673, 5.13, 14.987], [3.24, 9.009, 15.025], [5.785, 1.263, 15.06], [0.741, 2.332, 15.388], [5.828, 9.97, 15.398], [3.248, 6.122, 15.425], [3.248, 0.389, 15.427], [5.821, 4.209, 15.448], [0.668, 8.076, 15.477], [1.468, 6.397, 16.283], [1.505, 0.683, 16.287], [6.59, 8.318, 16.276], [4.05, 4.468, 16.272], [6.628, 2.57, 16.28], [4.049, 10.263, 16.282], [7.373, 6.65, 17.137], [7.422, 0.926, 17.155], [4.811, 8.584, 17.141], [2.259, 4.738, 17.134], [4.844, 2.824, 17.146], [2.259, 10.542, 17.149], [2.248, 7.628, 17.587], [2.288, 1.893, 17.601], [7.385, 9.561, 17.581], [4.811, 5.695, 17.591], [7.405, 3.789, 17.596], [4.846, 11.495, 17.585], [1.471, 9.294, 18.443], [1.486, 3.537, 18.461], [6.621, 11.231, 18.448], [4.018, 7.351, 18.448], [6.597, 5.435, 18.451], [4.063, 1.614, 18.459], [0.681, 5.18, 19.33], [0.702, 10.964, 19.304], [5.801, 7.08, 19.294], [3.263, 3.264, 19.319], [5.84, 1.356, 19.322], [3.24, 9.024, 19.299], [0.688, 8.046, 19.74], [0.713, 2.333, 19.778], [5.826, 9.98, 19.725], [3.244, 6.128, 19.776], [5.811, 4.236, 19.78], [3.276, 0.396, 19.761], [1.46, 6.4, 20.645], [1.496, 0.66, 20.62], [6.59, 8.293, 20.582], [4.027, 4.47, 20.652], [6.606, 2.598, 20.645], [4.052, 10.252, 20.595]]}}, {"contact_face": "(100)", "contact_strains_percent": [4.8, -1.0], "area_angstrom2": 88.8, "formula": "O88Os36Si113", "electron_barrier_eV": 0.57, "hole_barrier_eV": 0.55, "interface_energy_J_per_m2": -3.42, "rough_electron_barriers_at_the_semiconductors_upper_and_lower_faces_from_the_field_in_its_middle_eV": [0.67, 0.46], "k_mesh": [6, 2, 1], "largest_force_eV_per_angstrom": 0.138, "relaxation_settled": true, "thickest_mixed_layer_angstrom": 2.8, "contact_atoms": 124, "contact_atoms_over_3.6_angstrom_from_the_semiconductors": 70, "structure_from_the_learned_potential": {"lattice_angstrom": [[3.846, 3.846, 0.0], [-11.539, 11.539, 0.0], [3.402, -4.471, 40.395]], "species": ["O", "O", "O", "O", "O", "O", "O", "O", "O", "O", "O", "O", "Os", "Os", "Os", "Os", "Os", "Os", "O", "O", "O", "O", "O", "O", "Si", "O", "O", "O", "O", "Si", "Si", "Si", "O", "Si", "O", "Si", "O", "Si", "Si", "Si", "Si", "Si", "O", "Si", "Si", "Si", "Si", "Si", "Si", "Si", "Si", "Si", "Si", "Si", "Si", "Si", "Si", "Si", "Si", "Si", "Si", "Si", "Si", "Si", "Si", "Si", "Si", "Si", "Si", "Si", "Si", "Si", "Si", "Si", "Si", "Si", "Si", "Si", "Si", "Si", "Si", "Si", "Si", "Si", "Si", "Si", "Si", "Si", "Si", "Si", "Si", "Si", "Si", "Si", "Si", "Si", "Si", "Si", "Si", "Si", "Si", "Si", "Si", "Si", "Si", "Si", "Si", "Si", "Si", "Si", "Si", "Si", "Si", "Si", "Si", "Si", "Si", "Si", "Si", "Si", "Si", "Si", "Si", "Si", "Si", "Si", "Si", "Si", "Si", "Si", "Si", "Si", "Si", "Si", "Si", "Si", "Si", "Si", "Si", "Si", "O", "O", "Si", "Si", "O", "Si", "Si", "O", "O", "Si", "O", "O", "O", "O", "O", "O", "O", "O", "O", "Os", "Os", "Os", "Os", "Os", "Os", "O", "O", "O", "O", "O", "O", "O", "O", "O", "O", "O", "O", "Os", "Os", "Os", "Os", "Os", "Os", "O", "O", "O", "O", "O", "O", "O", "O", "O", "O", "O", "O", "Os", "Os", "Os", "Os", "Os", "Os", "O", "O", "O", "O", "O", "O", "O", "O", "O", "O", "O", "O", "Os", "Os", "Os", "Os", "Os", "Os", "O", "O", "O", "O", "O", "O", "O", "O", "O", "O", "O", "O", "Os", "Os", "Os", "Os", "Os", "Os"], "cartesian_positions_angstrom": [[-3.618, 4.077, -15.653], [-0.372, 3.309, -15.571], [-6.187, 9.134, -15.53], [-9.341, 9.734, -15.497], [-8.703, 14.206, -15.488], [-2.935, 8.537, -15.501], [-4.905, 6.689, -15.185], [-1.709, 5.981, -15.072], [-4.306, 11.066, -14.988], [-7.465, 11.727, -14.93], [-10.615, 12.287, -14.907], [1.666, 5.154, -14.862], [0.142, 6.305, -14.7], [-6.384, 7.731, -14.221], [-3.174, 7.092, -14.264], [-5.711, 12.253, -14.124], [-0.459, 2.058, -14.156], [-8.865, 12.898, -14.093], [-7.059, 13.671, -13.273], [1.285, 2.671, -13.271], [-1.013, 3.601, -12.944], [-4.624, 7.994, -13.113], [-7.836, 8.502, -13.004], [-3.997, 5.465, -12.996], [-0.346, 7.612, -12.831], [-1.96, 7.451, -12.726], [-6.518, 6.569, -12.433], [-8.923, 11.351, -12.348], [-5.962, 11.128, -12.265], [0.38, 3.468, -12.115], [-4.852, 6.63, -12.157], [-10.532, 10.787, -12.001], [0.139, 0.627, -11.745], [-4.165, 11.147, -11.701], [0.997, 4.901, -11.701], [-7.464, 11.162, -11.416], [-3.532, 3.555, -11.342], [0.212, 1.838, -10.492], [0.508, 5.982, -10.582], [-7.38, 13.211, -10.232], [-7.65, 9.216, -10.136], [-4.014, 9.284, -10.023], [-0.95, 5.525, -10.036], [-4.093, 6.806, -10.004], [-9.448, 13.419, -9.037], [-1.684, 1.99, -8.983], [-2.135, 5.87, -8.953], [-2.061, 9.752, -8.777], [-9.492, 9.515, -8.736], [-5.848, 9.546, -8.666], [1.959, 3.85, -7.642], [-9.574, 11.552, -7.541], [-1.944, 3.901, -7.568], [-1.858, 7.752, -7.525], [-5.802, 11.5, -7.38], [-5.84, 7.691, -7.299], [-7.753, 7.682, -6.027], [-7.729, 11.544, -6.088], [-3.82, 3.836, -6.131], [-3.804, 7.691, -6.123], [-11.535, 11.541, -6.185], [0.02, 3.874, -6.205], [-7.693, 9.616, -4.76], [-7.693, 13.462, -4.76], [-3.846, 5.77, -4.76], [-3.846, 9.616, -4.76], [0.0, 1.923, -4.76], [0.0, 5.77, -4.76], [-5.77, 5.77, -3.4], [-5.77, 9.616, -3.4], [-1.923, 1.923, -3.4], [-1.923, 5.77, -3.4], [-9.616, 9.616, -3.4], [-9.616, 13.462, -3.4], [-5.77, 7.693, -2.04], [-5.77, 11.539, -2.04], [-1.923, 3.846, -2.04], [-1.923, 7.693, -2.04], [-9.616, 11.539, -2.04], [1.923, 3.846, -2.04], [-3.846, 3.846, -0.68], [-3.846, 7.693, -0.68], [-11.539, 11.539, -0.68], [0.0, 3.846, -0.68], [-7.693, 7.693, -0.68], [-7.693, 11.539, -0.68], [-3.846, 5.77, 0.68], [-3.846, 9.616, 0.68], [0.0, 1.923, 0.68], [0.0, 5.77, 0.68], [-7.693, 9.616, 0.68], [-7.693, 13.462, 0.68], [-1.923, 1.923, 2.04], [-1.923, 5.77, 2.04], [-9.616, 9.616, 2.04], [-9.616, 13.462, 2.04], [-5.77, 5.77, 2.04], [-5.77, 9.616, 2.04], [-1.923, 3.846, 3.4], [-1.923, 7.693, 3.4], [-9.616, 11.539, 3.4], [1.923, 3.846, 3.4], [-5.77, 7.693, 3.4], [-5.77, 11.539, 3.4], [-11.539, 11.539, 4.76], [0.0, 3.846, 4.76], [-7.693, 7.693, 4.76], [-7.693, 11.539, 4.76], [-3.846, 3.846, 4.76], [-3.846, 7.693, 4.76], [-0.001, 1.91, 6.142], [0.008, 5.769, 6.131], [-7.687, 9.631, 6.13], [-7.695, 13.461, 6.135], [-3.843, 5.764, 6.103], [-3.874, 9.617, 6.098], [-5.791, 5.787, 7.41], [-1.931, 5.744, 7.473], [-9.609, 9.628, 7.492], [-5.763, 9.646, 7.501], [-9.614, 13.429, 7.516], [1.921, 5.741, 7.524], [-1.988, 7.723, 8.741], [-5.811, 7.674, 8.804], [-1.906, 3.836, 8.88], [-5.686, 11.582, 8.886], [1.875, 3.796, 8.896], [-9.603, 11.51, 8.909], [-0.097, 7.739, 10.075], [-3.893, 7.77, 10.112], [-7.735, 15.346, 10.227], [-7.614, 11.457, 10.225], [-0.014, 3.829, 10.345], [-7.605, 7.74, 10.338], [-4.011, 5.832, 11.381], [-7.36, 13.373, 11.507], [-0.144, 5.916, 11.518], [-4.372, 9.608, 11.524], [-6.855, 9.66, 11.618], [-0.1, 1.798, 11.728], [-5.76, 13.022, 11.93], [1.362, 1.401, 12.377], [-2.123, 5.552, 12.792], [-2.174, 2.395, 12.966], [-3.472, 9.375, 12.979], [-5.635, 5.727, 13.044], [-8.867, 13.414, 13.256], [-7.451, 9.781, 13.254], [-1.783, 3.989, 13.378], [-9.034, 9.256, 13.46], [-0.91, 8.43, 13.806], [2.176, 3.25, 13.906], [-10.134, 10.202, 14.116], [-5.084, 11.639, 14.187], [-5.619, 6.972, 14.165], [-2.476, 6.287, 14.24], [0.968, 5.633, 14.336], [-8.419, 12.273, 14.382], [0.121, 1.213, 14.735], [-6.858, 11.036, 15.188], [-3.611, 10.423, 15.146], [-0.999, 5.19, 15.254], [2.278, 4.497, 15.384], [-4.231, 5.844, 15.283], [-10.047, 11.636, 15.426], [-5.381, 9.85, 15.922], [0.436, 4.015, 16.11], [-2.748, 4.691, 16.073], [-2.172, 9.246, 16.05], [-8.506, 10.446, 16.132], [-7.881, 14.896, 16.267], [-6.611, 12.317, 16.6], [-0.799, 6.595, 16.551], [-7.259, 7.868, 16.535], [-4.029, 7.267, 16.551], [-1.473, 2.081, 16.686], [-9.808, 13.005, 16.734], [0.276, 2.646, 17.509], [-8.056, 13.467, 17.542], [-2.926, 3.282, 17.432], [-5.499, 8.43, 17.348], [-2.291, 7.792, 17.384], [-8.702, 8.995, 17.43], [-10.14, 10.131, 18.337], [-6.954, 9.531, 18.258], [2.027, 3.128, 18.362], [-4.388, 4.46, 18.243], [-1.191, 3.811, 18.303], [-3.752, 8.943, 18.221], [0.102, 1.217, 18.836], [-8.234, 12.048, 18.84], [0.736, 5.734, 18.799], [-5.666, 7.023, 18.743], [-2.464, 6.388, 18.754], [-5.033, 11.441, 18.784], [-9.987, 11.565, 19.666], [-6.774, 10.907, 19.645], [2.195, 4.568, 19.658], [-4.21, 5.863, 19.601], [-1.013, 5.231, 19.63], [-3.56, 10.313, 19.606], [-7.896, 14.928, 20.496], [-8.522, 10.394, 20.497], [0.436, 4.073, 20.485], [-2.104, 9.171, 20.452], [-2.764, 4.715, 20.463], [-5.298, 9.764, 20.466], [-9.808, 13.0, 20.978], [-6.595, 12.319, 20.99], [-1.488, 2.148, 20.978], [-4.029, 7.242, 20.98], [-0.838, 6.637, 20.976], [-7.23, 7.845, 20.985], [0.27, 2.646, 21.806], [-8.055, 13.502, 21.811], [-2.94, 3.307, 21.818], [-5.485, 8.377, 21.835], [-2.287, 7.777, 21.827], [-8.693, 8.988, 21.838], [-10.155, 10.157, 22.653], [-6.935, 9.517, 22.667], [2.016, 3.135, 22.645], [-4.392, 4.461, 22.676], [-1.188, 3.805, 22.67], [-3.74, 8.911, 22.684], [0.102, 1.226, 23.111], [-8.197, 12.089, 23.168], [0.702, 5.732, 23.148], [-5.672, 6.995, 23.22], [-2.478, 6.376, 23.194], [-5.0, 11.441, 23.216], [-9.974, 11.579, 23.97], [-6.739, 10.879, 24.036], [2.169, 4.587, 23.949], [-4.216, 5.845, 24.067], [-1.034, 5.211, 24.032], [-3.553, 10.284, 24.077]]}, "structure_relaxed_in_r2scan": {"lattice_angstrom": [[3.846, 3.846, 0.0], [-11.539, 11.539, 0.0], [3.52, -4.472, 40.309]], "species": ["O", "O", "O", "O", "O", "O", "O", "O", "O", "O", "O", "O", "Os", "Os", "Os", "Os", "Os", "Os", "O", "O", "O", "O", "O", "O", "Si", "O", "O", "O", "O", "Si", "Si", "Si", "O", "Si", "O", "Si", "O", "Si", "Si", "Si", "Si", "Si", "O", "Si", "Si", "Si", "Si", "Si", "Si", "Si", "Si", "Si", "Si", "Si", "Si", "Si", "Si", "Si", "Si", "Si", "Si", "Si", "Si", "Si", "Si", "Si", "Si", "Si", "Si", "Si", "Si", "Si", "Si", "Si", "Si", "Si", "Si", "Si", "Si", "Si", "Si", "Si", "Si", "Si", "Si", "Si", "Si", "Si", "Si", "Si", "Si", "Si", "Si", "Si", "Si", "Si", "Si", "Si", "Si", "Si", "Si", "Si", "Si", "Si", "Si", "Si", "Si", "Si", "Si", "Si", "Si", "Si", "Si", "Si", "Si", "Si", "Si", "Si", "Si", "Si", "Si", "Si", "Si", "Si", "Si", "Si", "Si", "Si", "Si", "Si", "Si", "Si", "Si", "Si", "Si", "Si", "Si", "Si", "Si", "Si", "O", "O", "Si", "Si", "O", "Si", "Si", "O", "O", "Si", "O", "O", "O", "O", "O", "O", "O", "O", "O", "Os", "Os", "Os", "Os", "Os", "Os", "O", "O", "O", "O", "O", "O", "O", "O", "O", "O", "O", "O", "Os", "Os", "Os", "Os", "Os", "Os", "O", "O", "O", "O", "O", "O", "O", "O", "O", "O", "O", "O", "Os", "Os", "Os", "Os", "Os", "Os", "O", "O", "O", "O", "O", "O", "O", "O", "O", "O", "O", "O", "Os", "Os", "Os", "Os", "Os", "Os", "O", "O", "O", "O", "O", "O", "O", "O", "O", "O", "O", "O", "Os", "Os", "Os", "Os", "Os", "Os"], "cartesian_positions_angstrom": [[-3.833, 4.309, -15.585], [-0.435, 3.301, -15.557], [-6.241, 9.205, -15.49], [-9.414, 9.788, -15.45], [-8.809, 14.18, -15.501], [-2.98, 8.618, -15.533], [-4.916, 6.763, -15.204], [-1.63, 6.045, -15.074], [-4.353, 11.118, -14.97], [-7.537, 11.761, -14.89], [-10.751, 12.275, -14.888], [1.533, 4.919, -14.786], [0.579, 6.59, -14.782], [-6.409, 7.774, -14.228], [-3.125, 7.16, -14.318], [-5.764, 12.276, -14.097], [-0.766, 2.081, -14.124], [-8.989, 12.904, -14.092], [-7.166, 13.656, -13.252], [1.1, 2.61, -13.292], [-1.125, 3.446, -12.734], [-4.595, 8.046, -13.133], [-7.864, 8.525, -12.964], [-3.878, 5.586, -12.975], [-0.178, 7.728, -12.906], [-1.794, 7.568, -12.938], [-6.486, 6.6, -12.437], [-8.977, 11.315, -12.312], [-5.993, 11.12, -12.279], [0.352, 3.397, -12.048], [-4.824, 6.707, -12.165], [-10.573, 10.731, -11.957], [0.122, 0.553, -11.562], [-4.131, 11.184, -11.691], [0.948, 4.868, -11.746], [-7.482, 11.128, -11.42], [-3.533, 3.565, -11.365], [0.225, 1.799, -10.39], [0.504, 5.983, -10.624], [-7.389, 13.152, -10.188], [-7.652, 9.21, -10.11], [-4.001, 9.319, -10.028], [-0.949, 5.519, -10.059], [-4.074, 6.841, -10.01], [-9.438, 13.397, -8.984], [-1.718, 1.988, -8.975], [-2.131, 5.867, -8.973], [-2.032, 9.763, -8.787], [-9.491, 9.506, -8.712], [-5.835, 9.55, -8.662], [1.936, 3.855, -7.629], [-9.577, 11.536, -7.51], [-1.951, 3.908, -7.571], [-1.866, 7.746, -7.539], [-5.797, 11.49, -7.364], [-5.837, 7.69, -7.301], [-7.742, 7.683, -6.022], [-7.726, 11.539, -6.079], [-3.829, 3.838, -6.132], [-3.807, 7.691, -6.125], [-11.55, 11.541, -6.178], [0.003, 3.874, -6.197], [-7.693, 9.616, -4.76], [-7.693, 13.462, -4.76], [-3.846, 5.77, -4.76], [-3.846, 9.616, -4.76], [0.0, 1.923, -4.76], [0.0, 5.77, -4.76], [-5.77, 5.77, -3.4], [-5.77, 9.616, -3.4], [-1.923, 1.923, -3.4], [-1.923, 5.77, -3.4], [-9.616, 9.616, -3.4], [-9.616, 13.462, -3.4], [-5.77, 7.693, -2.04], [-5.77, 11.539, -2.04], [-1.923, 3.846, -2.04], [-1.923, 7.693, -2.04], [-9.616, 11.539, -2.04], [1.923, 3.846, -2.04], [-3.846, 3.846, -0.68], [-3.846, 7.693, -0.68], [-11.539, 11.539, -0.68], [0.0, 3.846, -0.68], [-7.693, 7.693, -0.68], [-7.693, 11.539, -0.68], [-3.846, 5.77, 0.68], [-3.846, 9.616, 0.68], [0.0, 1.923, 0.68], [0.0, 5.77, 0.68], [-7.693, 9.616, 0.68], [-7.693, 13.462, 0.68], [-1.923, 1.923, 2.04], [-1.923, 5.77, 2.04], [-9.616, 9.616, 2.04], [-9.616, 13.462, 2.04], [-5.77, 5.77, 2.04], [-5.77, 9.616, 2.04], [-1.923, 3.846, 3.4], [-1.923, 7.693, 3.4], [-9.616, 11.539, 3.4], [1.923, 3.846, 3.4], [-5.77, 7.693, 3.4], [-5.77, 11.539, 3.4], [-11.539, 11.539, 4.76], [0.0, 3.846, 4.76], [-7.693, 7.693, 4.76], [-7.693, 11.539, 4.76], [-3.846, 3.846, 4.76], [-3.846, 7.693, 4.76], [-0.002, 1.909, 6.146], [0.014, 5.77, 6.133], [-7.687, 9.634, 6.129], [-7.699, 13.463, 6.131], [-3.834, 5.763, 6.1], [-3.874, 9.617, 6.094], [-5.785, 5.785, 7.395], [-1.924, 5.736, 7.475], [-9.615, 9.633, 7.483], [-5.761, 9.651, 7.498], [-9.612, 13.434, 7.517], [1.923, 5.74, 7.534], [-1.971, 7.723, 8.728], [-5.808, 7.674, 8.782], [-1.898, 3.834, 8.889], [-5.693, 11.589, 8.869], [1.88, 3.795, 8.902], [-9.611, 11.514, 8.902], [-0.087, 7.738, 10.069], [-3.882, 7.784, 10.081], [-7.727, 15.354, 10.238], [-7.617, 11.461, 10.209], [-0.011, 3.813, 10.357], [-7.606, 7.749, 10.316], [-3.999, 5.848, 11.349], [-7.353, 13.377, 11.493], [-0.124, 5.918, 11.517], [-4.362, 9.617, 11.5], [-6.829, 9.665, 11.599], [-0.082, 1.793, 11.752], [-5.759, 13.024, 11.916], [1.404, 1.395, 12.349], [-2.118, 5.577, 12.763], [-2.154, 2.407, 12.975], [-3.452, 9.398, 12.942], [-5.619, 5.754, 13.015], [-8.844, 13.414, 13.261], [-7.437, 9.773, 13.22], [-1.788, 4.012, 13.352], [-9.018, 9.249, 13.44], [-0.906, 8.455, 13.791], [2.151, 3.214, 13.954], [-10.09, 10.217, 14.118], [-5.068, 11.634, 14.171], [-5.606, 6.991, 14.142], [-2.449, 6.287, 14.228], [0.969, 5.65, 14.343], [-8.391, 12.268, 14.388], [0.124, 1.213, 14.655], [-6.827, 11.072, 15.185], [-3.593, 10.446, 15.137], [-0.976, 5.223, 15.26], [2.292, 4.523, 15.373], [-4.215, 5.872, 15.259], [-10.032, 11.666, 15.414], [-5.358, 9.881, 15.913], [0.428, 4.051, 16.113], [-2.736, 4.735, 16.06], [-2.148, 9.285, 16.032], [-8.475, 10.484, 16.122], [-7.865, 14.933, 16.245], [-6.594, 12.363, 16.58], [-0.773, 6.644, 16.526], [-7.241, 7.914, 16.501], [-3.991, 7.315, 16.49], [-1.449, 2.124, 16.648], [-9.805, 13.054, 16.684], [0.288, 2.674, 17.477], [-8.046, 13.493, 17.51], [-2.902, 3.324, 17.399], [-5.474, 8.458, 17.304], [-2.265, 7.829, 17.338], [-8.68, 9.04, 17.394], [-10.124, 10.16, 18.309], [-6.93, 9.558, 18.226], [2.052, 3.145, 18.348], [-4.366, 4.504, 18.208], [-1.175, 3.849, 18.282], [-3.73, 8.973, 18.182], [0.126, 1.232, 18.793], [-8.214, 12.066, 18.805], [0.775, 5.768, 18.746], [-5.649, 7.054, 18.686], [-2.434, 6.428, 18.698], [-5.019, 11.471, 18.732], [-9.962, 11.59, 19.637], [-6.757, 10.935, 19.61], [2.221, 4.599, 19.623], [-4.184, 5.908, 19.547], [-0.979, 5.287, 19.584], [-3.545, 10.339, 19.557], [-7.868, 14.947, 20.467], [-8.507, 10.414, 20.459], [0.451, 4.124, 20.446], [-2.08, 9.207, 20.397], [-2.731, 4.782, 20.407], [-5.278, 9.786, 20.419], [-9.788, 13.039, 20.919], [-6.598, 12.338, 20.958], [-1.454, 2.197, 20.915], [-3.998, 7.278, 20.919], [-0.803, 6.698, 20.913], [-7.217, 7.86, 20.918], [0.304, 2.7, 21.74], [-8.05, 13.529, 21.781], [-2.903, 3.384, 21.742], [-5.465, 8.392, 21.767], [-2.256, 7.825, 21.768], [-8.692, 9.001, 21.779], [-10.15, 10.159, 22.639], [-6.934, 9.506, 22.579], [2.048, 3.207, 22.571], [-4.358, 4.519, 22.622], [-1.151, 3.877, 22.598], [-3.713, 8.942, 22.634], [0.183, 1.286, 23.057], [-8.198, 12.063, 23.121], [0.729, 5.812, 23.052], [-5.647, 7.025, 23.167], [-2.441, 6.436, 23.139], [-4.987, 11.428, 23.146], [-9.926, 11.596, 24.009], [-6.71, 10.816, 23.942], [2.203, 4.688, 23.839], [-4.178, 5.888, 24.019], [-0.991, 5.277, 23.961], [-3.526, 10.309, 24.03]]}}, {"contact_face": "(111)", "contact_strains_percent": [5.3, -0.9], "area_angstrom2": 88.8, "formula": "O73Os28Si108", "electron_barrier_eV": 0.56, "hole_barrier_eV": 0.56, "interface_energy_J_per_m2": -3.15, "rough_electron_barriers_at_the_semiconductors_upper_and_lower_faces_from_the_field_in_its_middle_eV": [0.41, 0.71], "k_mesh": [6, 2, 1], "largest_force_eV_per_angstrom": 0.095, "relaxation_settled": true, "thickest_mixed_layer_angstrom": 2.8, "contact_atoms": 101, "contact_atoms_over_3.6_angstrom_from_the_semiconductors": 44, "structure_from_the_learned_potential": {"lattice_angstrom": [[3.846, 3.846, 0.0], [-11.539, 11.539, 0.0], [-5.404, 3.914, 36.486]], "species": ["O", "O", "O", "O", "O", "Os", "Os", "O", "O", "O", "O", "Os", "O", "O", "O", "Os", "Os", "Os", "O", "O", "Si", "O", "O", "O", "O", "O", "O", "Si", "Si", "Si", "Si", "O", "Si", "O", "O", "Si", "Si", "Si", "Si", "Si", "Si", "Si", "Si", "Si", "Si", "Si", "Si", "Si", "Si", "Si", "Si", "Si", "Si", "Si", "Si", "Si", "Si", "Si", "Si", "Si", "Si", "Si", "Si", "Si", "Si", "Si", "Si", "Si", "Si", "Si", "Si", "Si", "Si", "Si", "Si", "Si", "Si", "Si", "Si", "Si", "Si", "Si", "Si", "Si", "Si", "Si", "Si", "Si", "Si", "Si", "Si", "Si", "Si", "Si", "Si", "Si", "Si", "Si", "Si", "Si", "Si", "Si", "Si", "Si", "Si", "Si", "Si", "Si", "Si", "Si", "Si", "Si", "Si", "Si", "Si", "Si", "Si", "Si", "Si", "Si", "Si", "Si", "Si", "Si", "Si", "Si", "O", "Si", "Si", "Si", "O", "Si", "Si", "O", "Si", "Si", "Si", "O", "Si", "Si", "O", "O", "Si", "Os", "O", "O", "O", "O", "O", "O", "O", "O", "Os", "Os", "Os", "O", "O", "O", "O", "O", "Os", "O", "O", "Os", "Os", "O", "O", "O", "O", "O", "Os", "Os", "Os", "O", "O", "O", "O", "O", "O", "Os", "Os", "Os", "O", "O", "O", "O", "O", "O", "Os", "Os", "Os", "O", "O", "O", "O", "O", "O", "Os", "Os", "Os", "O", "O", "O", "O", "O", "O", "Os", "Os", "Os"], "cartesian_positions_angstrom": [[2.263, 2.357, -15.219], [-6.807, 8.975, -15.095], [-0.297, 7.484, -15.005], [-5.185, 6.546, -14.951], [1.307, 5.152, -14.953], [-9.575, 11.898, -14.886], [-0.657, 5.465, -14.854], [-2.58, 5.975, -14.839], [-7.594, 11.617, -14.904], [-0.049, 0.85, -14.905], [-5.119, 11.243, -14.907], [-3.193, 10.896, -14.836], [-0.939, 3.64, -14.935], [-9.863, 10.084, -14.896], [-3.506, 8.83, -14.393], [2.361, 3.776, -14.002], [-4.01, 5.184, -13.806], [-6.618, 10.393, -13.746], [-6.801, 7.564, -12.926], [-8.0, 14.131, -12.986], [-3.255, 8.221, -12.907], [-0.909, 5.195, -12.858], [-3.961, 6.849, -12.62], [-1.684, 8.271, -12.464], [-9.499, 11.365, -12.482], [1.405, 3.979, -12.396], [-5.607, 11.157, -12.216], [-4.06, 10.988, -11.882], [-7.921, 11.117, -11.867], [-11.007, 11.022, -11.838], [-0.028, 4.426, -11.75], [-3.876, 9.28, -11.658], [-3.973, 4.338, -11.624], [-0.01, 0.961, -11.408], [-7.618, 7.828, -10.465], [-0.056, 2.278, -10.413], [-7.578, 13.124, -10.342], [-0.002, 6.174, -10.214], [-3.893, 6.18, -10.057], [-7.727, 9.473, -10.088], [-3.883, 8.668, -9.96], [1.951, 2.006, -9.057], [-1.9, 2.067, -8.916], [-1.911, 5.862, -8.815], [-5.766, 9.549, -8.806], [-1.975, 9.523, -8.778], [-5.818, 13.39, -8.791], [1.964, 3.899, -7.604], [-9.664, 11.6, -7.593], [-1.871, 3.906, -7.487], [-5.859, 7.634, -7.445], [-5.748, 11.488, -7.444], [-1.883, 7.681, -7.367], [-7.722, 7.685, -6.063], [-7.735, 11.532, -6.164], [-3.783, 3.853, -6.091], [-3.879, 7.681, -6.113], [-11.542, 11.558, -6.162], [0.061, 3.856, -6.153], [-7.693, 9.616, -4.76], [-7.693, 13.462, -4.76], [-3.846, 5.77, -4.76], [-3.846, 9.616, -4.76], [0.0, 1.923, -4.76], [0.0, 5.77, -4.76], [-5.77, 5.77, -3.4], [-5.77, 9.616, -3.4], [-1.923, 1.923, -3.4], [-1.923, 5.77, -3.4], [-9.616, 9.616, -3.4], [-9.616, 13.462, -3.4], [-5.77, 7.693, -2.04], [-5.77, 11.539, -2.04], [-1.923, 3.846, -2.04], [-1.923, 7.693, -2.04], [-9.616, 11.539, -2.04], [1.923, 3.846, -2.04], [-3.846, 3.846, -0.68], [-3.846, 7.693, -0.68], [-11.539, 11.539, -0.68], [0.0, 3.846, -0.68], [-7.693, 7.693, -0.68], [-7.693, 11.539, -0.68], [-3.846, 5.77, 0.68], [-3.846, 9.616, 0.68], [0.0, 1.923, 0.68], [0.0, 5.77, 0.68], [-7.693, 9.616, 0.68], [-7.693, 13.462, 0.68], [-1.923, 1.923, 2.04], [-1.923, 5.77, 2.04], [-9.616, 9.616, 2.04], [-9.616, 13.462, 2.04], [-5.77, 5.77, 2.04], [-5.77, 9.616, 2.04], [-1.923, 3.846, 3.4], [-1.923, 7.693, 3.4], [-9.616, 11.539, 3.4], [1.923, 3.846, 3.4], [-5.77, 7.693, 3.4], [-5.77, 11.539, 3.4], [-11.539, 11.539, 4.76], [0.0, 3.846, 4.76], [-7.693, 7.693, 4.76], [-7.693, 11.539, 4.76], [-3.846, 3.846, 4.76], [-3.846, 7.693, 4.76], [0.004, 1.917, 6.084], [-0.027, 5.777, 6.134], [-7.708, 9.598, 6.094], [-7.67, 13.479, 6.134], [-3.882, 5.775, 6.163], [-3.791, 9.612, 6.14], [-5.763, 9.512, 7.389], [1.942, 5.732, 7.43], [1.905, 1.934, 7.44], [-9.582, 9.614, 7.508], [-1.964, 5.853, 7.525], [-1.92, 9.58, 7.64], [-5.749, 11.403, 8.692], [-2.005, 3.834, 8.702], [1.826, 3.832, 8.824], [-9.416, 11.612, 8.853], [-5.652, 7.732, 8.926], [-1.985, 7.669, 9.138], [-7.707, 7.719, 9.991], [-10.594, 11.666, 9.999], [-0.144, 4.103, 10.028], [-7.494, 11.826, 10.163], [-3.732, 3.894, 10.241], [-8.203, 9.18, 10.534], [-3.946, 7.564, 10.661], [3.312, 3.709, 10.649], [-0.948, 1.219, 11.45], [-0.594, 5.853, 11.608], [-0.217, 2.641, 11.758], [-8.238, 10.287, 11.751], [-3.717, 8.829, 11.852], [-7.555, 13.378, 11.886], [-3.772, 10.483, 12.007], [-2.146, 5.907, 12.206], [-9.849, 10.016, 12.406], [-4.624, 6.362, 12.722], [-3.086, 3.995, 12.471], [-5.05, 11.086, 12.737], [1.037, 2.459, 12.784], [-1.164, 8.598, 12.655], [-6.202, 7.012, 12.882], [-1.201, 3.394, 12.853], [-8.256, 12.341, 12.933], [0.381, 5.829, 12.921], [-7.489, 9.623, 13.014], [-2.666, 7.542, 13.584], [-5.151, 12.639, 13.977], [-0.217, 2.151, 14.296], [-3.255, 3.842, 14.655], [-8.307, 14.121, 14.871], [-4.295, 6.483, 14.548], [-1.79, 6.258, 14.845], [-6.638, 11.795, 14.981], [-8.524, 12.262, 14.966], [-5.832, 8.93, 15.075], [-10.478, 12.476, 15.01], [0.119, 5.788, 14.929], [-6.232, 7.133, 15.012], [1.989, 5.301, 15.056], [-4.281, 11.412, 15.2], [-2.77, 8.973, 15.05], [-8.964, 10.274, 15.229], [-0.207, 3.8, 15.262], [3.274, 4.062, 16.045], [-5.717, 10.425, 16.142], [-3.178, 5.286, 15.938], [0.072, 5.626, 16.9], [-8.717, 12.023, 16.954], [-6.211, 6.848, 16.943], [-2.138, 4.064, 17.17], [-7.209, 14.368, 17.24], [-4.638, 9.167, 17.301], [-0.181, 3.652, 17.194], [-9.113, 10.064, 17.221], [-2.722, 8.708, 17.093], [1.812, 3.242, 17.157], [-7.194, 9.609, 17.245], [-0.774, 8.285, 17.054], [-0.442, 1.669, 17.423], [-5.65, 11.916, 17.48], [-3.079, 6.734, 17.287], [-8.669, 13.455, 18.315], [-6.119, 8.284, 18.301], [0.27, 7.016, 18.24], [-0.205, 3.436, 19.15], [-9.2, 9.813, 19.197], [-2.751, 8.497, 19.071], [1.363, 5.704, 19.314], [-7.642, 12.143, 19.485], [-5.04, 6.941, 19.323], [-0.528, 1.464, 19.382], [-5.688, 11.682, 19.455], [-3.112, 6.513, 19.295], [-10.105, 12.571, 19.422], [-3.748, 11.226, 19.306], [-1.171, 6.104, 19.278], [-8.584, 14.875, 19.644], [-6.007, 9.708, 19.675], [-3.434, 4.554, 19.628], [-9.076, 11.226, 20.531], [-2.656, 9.955, 20.431], [-0.06, 4.877, 20.474]]}, "structure_relaxed_in_r2scan": {"lattice_angstrom": [[3.846, 3.846, 0.0], [-11.539, 11.539, 0.0], [-5.424, 3.903, 36.471]], "species": ["O", "O", "O", "O", "O", "Os", "Os", "O", "O", "O", "O", "Os", "O", "O", "O", "Os", "Os", "Os", "O", "O", "Si", "O", "O", "O", "O", "O", "O", "Si", "Si", "Si", "Si", "O", "Si", "O", "O", "Si", "Si", "Si", "Si", "Si", "Si", "Si", "Si", "Si", "Si", "Si", "Si", "Si", "Si", "Si", "Si", "Si", "Si", "Si", "Si", "Si", "Si", "Si", "Si", "Si", "Si", "Si", "Si", "Si", "Si", "Si", "Si", "Si", "Si", "Si", "Si", "Si", "Si", "Si", "Si", "Si", "Si", "Si", "Si", "Si", "Si", "Si", "Si", "Si", "Si", "Si", "Si", "Si", "Si", "Si", "Si", "Si", "Si", "Si", "Si", "Si", "Si", "Si", "Si", "Si", "Si", "Si", "Si", "Si", "Si", "Si", "Si", "Si", "Si", "Si", "Si", "Si", "Si", "Si", "Si", "Si", "Si", "Si", "Si", "Si", "Si", "Si", "Si", "Si", "Si", "Si", "O", "Si", "Si", "Si", "O", "Si", "Si", "O", "Si", "Si", "Si", "O", "Si", "Si", "O", "O", "Si", "Os", "O", "O", "O", "O", "O", "O", "O", "O", "Os", "Os", "Os", "O", "O", "O", "O", "O", "Os", "O", "O", "Os", "Os", "O", "O", "O", "O", "O", "Os", "Os", "Os", "O", "O", "O", "O", "O", "O", "Os", "Os", "Os", "O", "O", "O", "O", "O", "O", "Os", "Os", "Os", "O", "O", "O", "O", "O", "O", "Os", "Os", "Os", "O", "O", "O", "O", "O", "O", "Os", "Os", "Os"], "cartesian_positions_angstrom": [[2.23, 2.318, -15.205], [-6.874, 9.173, -14.928], [-0.295, 7.504, -15.033], [-5.164, 6.718, -15.018], [1.299, 5.172, -14.908], [-9.617, 11.889, -14.872], [-0.631, 5.494, -14.831], [-2.521, 5.963, -14.864], [-7.659, 11.64, -14.901], [-0.053, 0.86, -14.858], [-5.104, 11.288, -14.934], [-3.161, 11.036, -14.947], [-0.918, 3.652, -14.934], [-9.91, 10.058, -14.851], [-3.459, 8.959, -14.449], [2.362, 3.734, -14.026], [-3.989, 5.22, -13.85], [-6.616, 10.563, -13.65], [-6.756, 7.404, -13.012], [-8.01, 14.081, -12.977], [-3.234, 8.324, -12.959], [-0.855, 5.271, -12.851], [-3.884, 6.915, -12.724], [-1.666, 8.379, -12.493], [-9.545, 11.304, -12.32], [1.316, 3.77, -12.461], [-5.528, 11.348, -12.222], [-4.007, 11.023, -11.904], [-7.976, 11.093, -11.738], [-11.079, 10.959, -11.78], [-0.03, 4.391, -11.761], [-3.917, 9.302, -11.669], [-3.98, 4.372, -11.661], [-0.145, 0.918, -11.458], [-7.476, 7.845, -10.503], [-0.098, 2.22, -10.438], [-7.617, 13.094, -10.261], [0.009, 6.162, -10.237], [-3.875, 6.182, -10.071], [-7.714, 9.448, -10.034], [-3.886, 8.676, -9.967], [1.895, 1.968, -9.048], [-1.906, 2.052, -8.907], [-1.897, 5.857, -8.826], [-5.749, 9.56, -8.779], [-1.963, 9.532, -8.794], [-5.824, 13.356, -8.759], [1.935, 3.878, -7.604], [-9.676, 11.578, -7.579], [-1.87, 3.903, -7.493], [-5.851, 7.63, -7.442], [-5.746, 11.478, -7.403], [-1.877, 7.682, -7.384], [-7.707, 7.686, -6.052], [-7.745, 11.527, -6.155], [-3.784, 3.854, -6.096], [-3.869, 7.678, -6.119], [-11.559, 11.551, -6.162], [0.05, 3.856, -6.149], [-7.693, 9.616, -4.76], [-7.693, 13.462, -4.76], [-3.846, 5.77, -4.76], [-3.846, 9.616, -4.76], [0.0, 1.923, -4.76], [0.0, 5.77, -4.76], [-5.77, 5.77, -3.4], [-5.77, 9.616, -3.4], [-1.923, 1.923, -3.4], [-1.923, 5.77, -3.4], [-9.616, 9.616, -3.4], [-9.616, 13.462, -3.4], [-5.77, 7.693, -2.04], [-5.77, 11.539, -2.04], [-1.923, 3.846, -2.04], [-1.923, 7.693, -2.04], [-9.616, 11.539, -2.04], [1.923, 3.846, -2.04], [-3.846, 3.846, -0.68], [-3.846, 7.693, -0.68], [-11.539, 11.539, -0.68], [0.0, 3.846, -0.68], [-7.693, 7.693, -0.68], [-7.693, 11.539, -0.68], [-3.846, 5.77, 0.68], [-3.846, 9.616, 0.68], [0.0, 1.923, 0.68], [0.0, 5.77, 0.68], [-7.693, 9.616, 0.68], [-7.693, 13.462, 0.68], [-1.923, 1.923, 2.04], [-1.923, 5.77, 2.04], [-9.616, 9.616, 2.04], [-9.616, 13.462, 2.04], [-5.77, 5.77, 2.04], [-5.77, 9.616, 2.04], [-1.923, 3.846, 3.4], [-1.923, 7.693, 3.4], [-9.616, 11.539, 3.4], [1.923, 3.846, 3.4], [-5.77, 7.693, 3.4], [-5.77, 11.539, 3.4], [-11.539, 11.539, 4.76], [0.0, 3.846, 4.76], [-7.693, 7.693, 4.76], [-7.693, 11.539, 4.76], [-3.846, 3.846, 4.76], [-3.846, 7.693, 4.76], [0.014, 1.919, 6.077], [-0.005, 5.783, 6.131], [-7.704, 9.603, 6.092], [-7.658, 13.483, 6.136], [-3.881, 5.773, 6.156], [-3.78, 9.614, 6.146], [-5.754, 9.526, 7.381], [1.964, 5.73, 7.434], [1.909, 1.93, 7.435], [-9.574, 9.629, 7.515], [-1.949, 5.879, 7.488], [-1.895, 9.591, 7.653], [-5.729, 11.416, 8.68], [-1.933, 3.871, 8.66], [1.872, 3.828, 8.828], [-9.399, 11.623, 8.844], [-5.626, 7.758, 8.927], [-1.975, 7.648, 9.14], [-7.683, 7.731, 9.965], [-10.534, 11.739, 10.029], [-0.103, 4.107, 10.039], [-7.475, 11.838, 10.136], [-3.65, 3.822, 10.191], [-8.171, 9.185, 10.53], [-3.938, 7.543, 10.662], [3.362, 3.75, 10.638], [-0.937, 1.266, 11.4], [-0.637, 5.781, 11.663], [-0.218, 2.661, 11.819], [-8.222, 10.309, 11.738], [-3.751, 8.801, 11.851], [-7.548, 13.4, 11.863], [-3.792, 10.462, 11.969], [-2.19, 5.854, 12.181], [-9.839, 10.007, 12.391], [-4.662, 6.338, 12.787], [-3.141, 3.887, 12.412], [-5.052, 11.078, 12.719], [1.018, 2.517, 12.86], [-1.18, 8.575, 12.663], [-6.236, 6.979, 12.882], [-1.257, 3.357, 12.888], [-8.266, 12.344, 12.882], [0.347, 5.799, 12.964], [-7.483, 9.619, 13.005], [-2.704, 7.531, 13.579], [-5.168, 12.642, 13.947], [-0.266, 2.099, 14.365], [-3.283, 3.858, 14.674], [-8.33, 14.132, 14.825], [-4.339, 6.478, 14.564], [-1.822, 6.232, 14.855], [-6.67, 11.807, 14.937], [-8.548, 12.248, 14.936], [-5.886, 8.915, 15.096], [-10.514, 12.415, 14.985], [0.072, 5.777, 14.962], [-6.286, 7.117, 15.001], [1.932, 5.297, 15.11], [-4.321, 11.408, 15.18], [-2.826, 8.97, 15.043], [-8.985, 10.26, 15.199], [-0.239, 3.802, 15.286], [3.222, 4.029, 16.069], [-5.741, 10.434, 16.106], [-3.207, 5.278, 15.959], [0.02, 5.59, 16.935], [-8.755, 11.994, 16.917], [-6.249, 6.85, 16.946], [-2.169, 4.025, 17.184], [-7.252, 14.305, 17.195], [-4.665, 9.17, 17.288], [-0.218, 3.6, 17.23], [-9.135, 10.036, 17.182], [-2.75, 8.707, 17.102], [1.753, 3.179, 17.144], [-7.223, 9.605, 17.227], [-0.811, 8.276, 17.073], [-0.503, 1.618, 17.511], [-5.662, 11.878, 17.454], [-3.109, 6.728, 17.285], [-8.711, 13.375, 18.256], [-6.142, 8.276, 18.284], [0.23, 6.988, 18.247], [-0.28, 3.368, 19.193], [-9.211, 9.776, 19.165], [-2.791, 8.501, 19.094], [1.279, 5.656, 19.355], [-7.637, 12.098, 19.441], [-5.089, 6.925, 19.322], [-0.594, 1.375, 19.504], [-5.69, 11.647, 19.436], [-3.167, 6.507, 19.293], [-10.114, 12.51, 19.416], [-3.761, 11.213, 19.308], [-1.218, 6.091, 19.305], [-8.622, 14.783, 19.538], [-6.012, 9.678, 19.661], [-3.484, 4.536, 19.608], [-9.056, 11.184, 20.485], [-2.686, 9.943, 20.453], [-0.133, 4.856, 20.487]]}}], "notes_on_the_results": {"notes": ["in all of its cells the two crystals have mixed, so the interface isn't abrupt: the barrier there is that of the mixed layer found, and not of the contact's own crystal and face, and the interface energy includes the heat of that reaction, as far as this thin cell and short search let it go", "the search could add or remove atoms at the chemical potentials given, as if from a reservoir, and the interface energy includes what that gained; had the two crystals been their only source, with pure elements left over, the same cells would give −2.24 J/m², or less if those elements reacted in turn"]}, "run_times": ["structure search with the learned potential PET-MAD, 6 runs (197 to 237 atoms): 885 to 1,484 s each on 16 vCPUs (AMD EPYC).", "r²SCAN relaxation in our DFT code, 4 runs (197 to 237 atoms): 784 to 1,388 s each on 16 vCPUs (AMD EPYC, Intel Xeon).", "r²SCAN single point in our DFT code (197 atoms): 841 s on 16 vCPUs (AMD EPYC).", "r²SCAN single point in our DFT code, 3 runs (209 to 237 atoms): 125 to 244 s each on 16 vCPUs (AMD EPYC)."]}